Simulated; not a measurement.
{"formula": "SiAs4Se8", "space_group": "F-43m", "property": "point defect", "of": {"defect": "Se on Si's site"}, "method": {"name": "HSE06 supercell at one k-point, with the atoms held where r²SCAN+rVV10 left them after a search in PBEsol, and corrected for its size", "program": "VASP 6.6.1, with our DFT code for the band gap and the permittivities, our DFT code for the step to the valence-band top, and pydefect 0.10.1 for the correction", "known_error": "This sort of defect wasn't checked systematically, but donors' levels deeper than 0.1 eV were 0.3 eV from measured ones on average, and anion vacancies' 0.5 eV. Any check of this hybrid's levels against measurement, here or in the notes, used r²SCAN's step from the supercell's highest filled level to the valence-band top. None was repeated with the hybrid's own step, which is used here. That step is calculated in our DFT code, and is taken to be the same in VASP."}, "notes": ["Charges from +2 to −2 were calculated, in a supercell of 52 atoms whose images lie 10.9 Å apart. There, at one mean-value k-point, away from Γ, VASP relaxed 18 defect structures with PBEsol, and then, with r²SCAN+rVV10, the best at each charge that the defect held. A relaxation stops, often at its first step in the second functional, once it is predicted to gain under 4 meV more in the first or 8 meV in the second, and that gain is counted. One that runs out of steps may have up to 50 meV left. The size correction (after Kumagai and Oba) uses a static permittivity of 28.", "Only the nearest neighbours are listed, so longer bonds may be left out."], "caution": "The crystal's structure or ground state is in some doubt; see the notes after the results.", "values": {"host_band_gap_eV": 1.03, "stable_charges": [0, -2], "transition_levels": [{"charges": "0/-2", "above_valence_band_eV": 0.72, "below_conduction_band_eV": 0.31}]}, "structure": {"cell": {"a": 10.911}, "sites": [["Si", "4a", 0, 0, 0], ["As", "16e", 0.3853, 0.3853, 0.3853], ["Se", "16e", 0.1207, 0.1207, 0.1207], ["Se", "16e", 0.6193, 0.6193, 0.6193]], "relaxed_in": "r²SCAN+rVV10", "starting_structure": "a calculated one from the Open Quantum Materials Database"}, "ground_state": {"method": "r²SCAN+rVV10", "program": "our DFT code", "energy_above_hull_meV_per_atom": 49, "magnetic_order": "none"}, "notes_on_the_results": {"notes": ["VASP then ran HSE06 on three of the defect's structures and on the perfect cell, with the atoms held. Those are the states that were stable in r²SCAN or might become so, and the hybrid hasn't tested any other charge. The valence-band top is the perfect cell's highest level, moved by HSE06's own step from its k-point to the true top, and the gap of 1.0 eV is HSE06's by our DFT code. The step from the perfect cell's highest filled level to the valence-band top is 0.39 eV, by two HSE06 runs in our DFT code on r²SCAN+rVV10's structures: the perfect supercell at its one k-point, and the crystal's own cell on a k-mesh. Having only one k-point shifts that level, usually downwards through the exact exchange, and counting the step from it cancels that error.", "As the Fermi level rises through the gap, the defect's charge goes from 0 to −2. (0/−2) lies 0.72 eV above the valence-band top and 0.31 eV below the conduction-band bottom. It takes more than one electron at once (negative U), and there the charge −1 lies 0.21 eV higher. No positive state was found to be stable in the gap.", "Counting from the valence-band top, the study from r²SCAN+rVV10's energies, in the same gap, has (0/−2) at 0.66 eV.", "At a charge of 0, it has 3 Se at 2.39 Å, where Si had 4 Se at 2.28 Å (of which 1 Se is now 4.08 Å away), and lies 1.7 Å off the site. At a charge of −2, it has 3 Se at 2.50 Å, where Si had 4 Se at 2.28 Å (of which 1 Se is now 3.38 Å away), and lies 0.9 Å off the site.", "The remaining notes are on the crystal's structure and ground state.", "At its size, the gap in r²SCAN+rVV10 is typically 20 to 40% too narrow, by our tests, and can be under half the real one."]}, "run_times": {"this_property": ["Our DFT code, r²SCAN single point, 2 runs (13 atoms): 17 s (5×5×5 k-mesh) and 18 s (3×3×3 k-mesh) on 4 vCPUs (Intel Xeon Platinum 8259CL).", "Our DFT code, r²SCAN single point with band energies, 2 runs (13 atoms, 4×4×4 k-mesh): 17 s (bands at 21 k-points) and 30 s (bands at 34 k-points) on 4 vCPUs.", "Our DFT code, HSE06 single point (13 atoms, 4×4×4 k-mesh): 64 s on 16 vCPUs (AMD EPYC).", "Our DFT code, r²SCAN single point with band energies (13 atoms, 4×4×4 k-mesh, bands at 4 k-points): 14 s on 4 vCPUs (AMD EPYC).", "Our DFT code, r²SCAN DFPT Γ-point phonons, permittivity and Born charges with their ground state (13 atoms, 4×4×4 k-mesh, 6×6×6 k-mesh for the density and further k-points of its own for the field's response): 80 s on 16 vCPUs (AMD EPYC).", "pydefect, finite-size charge corrections, 20 runs: 2 to 4 s each on 4 vCPUs, summing to 44 s.", "Our DFT code, HSE06 single point of the perfect supercell for the step to the valence-band top (52 atoms, 1 k-point): 60 s on 16 vCPUs (Intel Xeon).", "Our DFT code, HSE06 single point with band edges for the step to the valence-band top (13 atoms, 80 k-points): 2.1 min on 16 vCPUs (Intel Xeon).", "Its runs, timed or not, include those on the perfect crystal, and the semilocal search for the defect's structures."]}}